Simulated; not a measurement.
{"formula": "AgSe3I", "space_group": "Pmna", "property": "lattice thermal conductivity", "of": {"temperature_K": 300}, "method": {"name": "the phonons' Boltzmann equation with three-phonon, four-phonon and isotope scattering, and wave-like tunnelling between branches, on forces from r²SCAN+rVV10", "program": "The DFT code, phono3py 4.13 and FourPhonon 1.3, with our own scripts for the force constants", "known_error": "In our test of r²SCAN near 300 K on 7 crystals with such strongly damped phonons, it was typically a factor of 1.4 from the measured value, and mostly too low."}, "notes": ["The crystal is taken as perfectly ordered, and any mixing of its elements on one kind of site, as in a solid solution, would usually lower the conductivity, and greatly if their masses differ widely.", "The conductivity is a mean over directions, for the perfect lattice as it is at 0 K, whether or not that survives to this temperature.", "The force constants were fitted to the forces in 70 randomly displaced supercells, with Born charges found by perturbation theory with r²SCAN.", "The strongest bonds set the cubic forces' share, which says little of a loosely held atom.", "The carriers' medians are weighted by the heat that each mode carries, and that of the free path needn't be the product of the other two. These medians follow whichever modes still carry the heat, so more scattering can raise them.", "Branches are counted from the lowest at each wavevector.", "The phonons' mesh has 273 wavevectors, and a listed mode's share of the heat is that of all its equivalent wavevectors together. The modes nearest Γ also stand for the longer waves that the mesh misses, so their shares, and those of the lowest frequencies, depend on the mesh. The four-phonon rates are sampled at random, so the lifetime and share of a mode that is scattered mostly that way can be far off.", "Tunnelling between branches is in the conductivity, and is left out of the shares of the heat and of the medians.", "An element's sites are numbered in the order in which the structure lists them.", "Wavevectors q are in the reciprocal axes of the conventional cell.", "The values leave out spin–orbit coupling.", "The remaining notes are on the crystal's structure and ground state.", "r²SCAN+rVV10 puts Cu's and Ag's filled d levels too high, so such a compound's gap is typically 0.6 to 1.1 eV too narrow, and can close."], "caution": "Some of these results are doubtful; see the notes after them.", "structure": {"cell": {"a": 14.941, "b": 4.618, "c": 8.26}, "sites": [["Ag", "4g", 0.25, 0.3061, 0.25], ["Se", "4h", 0, 0.3992, 0.2376], ["Se", "8i", 0.1194, 0.3698, 0.6263], ["I", "4e", 0.162, 0, 0]], "relaxed_in": "r²SCAN+rVV10", "starting_structure": "a calculated one from the Materials Project"}, "values": {"conductivity_W_per_m_K": 0.46, "conductivity_by_axis_W_per_m_K": {"a": 0.43, "b": 0.33, "c": 0.61}, "isotopically_pure_conductivity_W_per_m_K": 0.46, "conductivity_in_100_nm_grains_W_per_m_K": 0.37, "conductivity_by_axis_within_one_100_nm_grain_W_per_m_K": {"a": 0.37, "b": 0.25, "c": 0.49}, "frequency_below_which_heat_is_carried_in_100_nm_grains_cm-1": {"50%": 20, "90%": 47}, "percent_of_heat_by_the_lowest_three_branches_in_100_nm_grains": 65, "lattice_thermal_diffusivity_mm2_per_s": 0.33, "isochoric_heat_capacity_MJ_per_m3_K": 1.4, "heat_carriers": {"median_free_path_nm": 21, "median_speed_km_per_s": 1.1, "median_lifetime_ps": 17, "percent_of_heat_capacity_that_carries_half_the_heat": 0.47}, "frequency_below_which_heat_is_carried_cm-1": {"50%": 18, "90%": 41}, "percent_of_heat_by_frequency_cm-1": {"0 to 10": 13, "10 to 20": 43, "20 to 30": 27, "30 to 40": 6, "40 to 50": 4, "50 to 60": 1, "60 to 70": 1, "over 70": 4}, "percent_of_heat_by_branch": {"1": 30, "2": 22, "3": 19, "4": 6, "5": 6, "6": 1, "7 to 60": 15}, "modes_that_carry_the_most_heat": [{"branch": 3, "at": "q = (0, 0, 1/7)", "equivalent_wavevectors": 2, "frequency_cm-1": 16, "speed_km_per_s": 2.7, "lifetime_ps": 38, "percent_of_heat": 6.6}, {"branch": 3, "at": "q = (0, 1/13, 0)", "equivalent_wavevectors": 2, "frequency_cm-1": 11, "speed_km_per_s": 1.9, "lifetime_ps": 65, "percent_of_heat": 5.3}, {"branch": 4, "at": "q = (1/3, 0, 0)", "equivalent_wavevectors": 2, "frequency_cm-1": 21, "speed_km_per_s": 2.5, "lifetime_ps": 19, "percent_of_heat": 4.3}, {"branch": 3, "at": "q = (0, 1/13, 1/7)", "equivalent_wavevectors": 4, "frequency_cm-1": 20, "speed_km_per_s": 2.3, "lifetime_ps": 15, "percent_of_heat": 3.4}, {"branch": 1, "at": "q = (0, 1/13, 1/7)", "equivalent_wavevectors": 4, "frequency_cm-1": 8, "speed_km_per_s": 1.1, "lifetime_ps": 56, "percent_of_heat": 3.2}, {"branch": 1, "at": "q = (0, 0, 1/7)", "equivalent_wavevectors": 2, "frequency_cm-1": 9, "speed_km_per_s": 1.5, "lifetime_ps": 56, "percent_of_heat": 3.1}, {"branch": 2, "at": "q = (0, 1/13, 1/7)", "equivalent_wavevectors": 4, "frequency_cm-1": 11, "speed_km_per_s": 1.4, "lifetime_ps": 32, "percent_of_heat": 2.7}, {"branch": 1, "at": "q = (1/3, 1/13, 1/7)", "equivalent_wavevectors": 8, "frequency_cm-1": 12, "speed_km_per_s": 1.1, "lifetime_ps": 24, "percent_of_heat": 2.5}], "heat_capacity_weighted_anharmonic_linewidth_percent_of_frequency": 6.3, "cubic_forces_at_classical_thermal_displacements_percent_of_harmonic": 22, "four_phonon_percent_of_heat_carrying_phonons_scattering": 18, "tunnelling_percent_of_conductivity": 23}, "ground_state": {"method": "r²SCAN+rVV10", "program": "dft", "energy_above_hull_meV_per_atom": 0, "magnetic_order": "none"}, "notes_on_the_results": {"notes": ["The conductivity would be 18% higher without four-phonon scattering, and unchanged in the relaxation-time approximation.", "Our own correction for the longest sound waves, which phono3py's mesh samples poorly, gives 15% of the conductivity.", "The grains' walls are taken to scatter every phonon. The conductivity in grains includes 0.11 W/(m K) of tunnelling, which was calculated again with the walls' scattering added to the modes' widths. The values by axis within one grain include tunnelling.", "Tunnelling isn't calculated again for the mean values without four-phonon scattering and with one isotope of each element, but is held at 0.11 W/(m K).", "By the fitted force constants, the lowest optical mode at Γ is 25 cm⁻¹, moving the atoms mostly along b, with 46% of its kinetic energy on Ag, 30% on I and 24% on Se (24% on Se2); and the lowest mode of the waves that double the cell, at q = (1/2, 0, 0), is 12 cm⁻¹, with 40% of its kinetic energy on Se (27% on Se2 and 12% on Se1), 37% on Ag and 23% on I. Under 40 cm⁻¹ the fit can be off by tens of cm⁻¹, and can hide a weak instability. A mode can be low because its atoms are heavy, so these shares needn't show which atom is held most loosely.", "At 300 K its phonons are strongly damped. Heat then also shifts their frequencies, which is left out, and can change the value by a third or more.", "A separate calculation of its harmonic spectrum, by frozen waves, found no imaginary mode at its own wavevectors."]}, "run_times": {"this_property": ["Drawing of randomly displaced supercells: 2 s on 4 vCPUs (Intel Xeon).", "r²SCAN+rVV10 single point, 74 runs: from 10 s (80 atoms, 2 k-points) to 2.2 min (100 atoms, 4 k-points) on 16 vCPUs, summing to 33 min.", "r²SCAN DFPT permittivity and Born charges with their ground state (20 atoms, 24 k-points, 192-point k-mesh for the density and further k-points of its own for the field's response): 6.7 min on 16 vCPUs (Intel Xeon).", "phono3py and FourPhonon, phonon Boltzmann transport with three-phonon scattering and randomly sampled four-phonon processes, after a fit of force constants to given forces (20 atoms, 273 three-phonon q-points): 4.2 min on 16 vCPUs (AMD EPYC).", "Together these used 12 vCPU-hours."]}}